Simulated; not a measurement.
{"material": "amorphous HfO₂ on monolayer MoS₂", "family": "amorphous insulators on monolayer channels", "design": {"channel": "MoS2", "host": "Hf", "guest": null, "share": 0.2, "nitrogen": 0}, "what": "one periodic stack of amorphous HfO₂ and monolayer MoS₂, with two interfaces", "formula": "Hf37Mo12H8O78S24", "method": "A stack is periodic, with one perfect trigonal prismatic sheet of 12 formula units between the two faces of a film of the insulator. The film was melted and quenched alone by the learned potential PET-MAD, with every mass set to 25 u, and four hydrogens on each face, which extra anions balance (two H₂O in an oxide). Restraints kept it within 21 Å, the anions apart, and each hydrogen on an anion near its face. That potential, with D3's dispersion, laid the sheet on the film and set the stack's height. Then r²SCAN+rVV10 relaxed its atoms for up to about eight steps at Γ, and r²SCAN at one other k-point lined up the sheet and the film's middle by the potentials at their atoms. The insulator's edges are medians over 6 cells of the glass alone, which PET-MAD quenched and r²SCAN relaxed. They are from PBE0 with 1/ε∞ of exact exchange, in one snapshot of PET-MAD's zero-point and 300 K vibrations. The sheet is cut from the 2H crystal, as r²SCAN+rVV10 relaxes that. Its edges are the free sheet's in HSE06, each moved as spin–orbit coupling moves r²SCAN's. The code is our DFT code, but for the crystal, the spin–orbit shifts and the glass's ε∞, which are VASP's.", "check_against_measurements": {"summary": "This method failed its check, against 20 barriers for holes by photoemission on MoS₂ and WS₂ of one or more layers. A change of insulator was 1.31 eV off (root mean square), where 0.5 was allowed and predicting no change gives 1.28. The values were 1.0 eV off, and the worst, one each of TiO₂ and ZnO, 2.5 eV. Three changes of channel on silica were 0.95 eV off, against 0.57. Six conduction edges by internal photoemission were from 0.4 eV too low to 1.4 eV too high. These figures are from before hydrogen was tethered to the anions in the melt. The channel's gap, which the barrier for electrons subtracts, is unchecked, as are the density, the permittivity and the bonds.", "properties": {}}, "caveats": ["The barriers rest on the dipoles of the film's faces, which the potential and the assumed amount of hydrogen set, and the standard errors leave that out. The potential feels no long-range field, and nothing keeps a film unpolarised. So a stack's barriers are for the film's middle, between faces whose own can differ by 2 eV. An insulator that is grown on a sheet may meet it quite differently, and its screening of the sheet's gap isn't included.", "A stack has a gap if r²SCAN gives it over 0.3 eV at its one k-point. The others are averaged in, and the mean is unsound if they are the majority.", "By our own rule, a cell is partly crystallised if its cations' strongest Bragg peak is over half a perfect crystal's. Glassy ones have 0.15 to 0.4 of it, and some lie between.", "The hybrid's gaps of these glasses can miss those of real films by about 2 eV either way. Silica's is 9.9 eV against a measured 8.9 (Afanas'ev and Stesmans, 2000).", "The quick quench leaves defects in some films, such as molecules of water, or silicon with under four anions."], "against_photoemission": "In this design's estimate for four sheets, against channels of more than one layer, the barrier for holes is 0.36 eV above the median of 2 series of measurements (whose values span 0.2 eV).", "this_stack": {"electron_barrier_ev": 2.308, "hole_barrier_ev": 1.837, "r2scan_gap_at_one_k_point_ev": 2.12}, "mean_of_all_stacks": {"electron_barrier_ev": 2.431, "hole_barrier_ev": 1.713, "percent_with_a_gap": 100.0}, "partly_crystallised": false, "strongest_bragg_peak_of_the_cations": 0.256, "closest_pair_across_without_hydrogen": {"atoms": "S–O", "angstrom": 2.98}, "hydrogens_on_no_anion": 0, "quench_ps": 14.1, "structure_from_learned_potential": {"lattice_angstrom": [[11.0, 0.0, 0.0], [-5.5, 9.526, 0.0], [0.0, 0.0, 23.891]], "sites_fractional": [["Mo", 0.1555, 0.6598, 0.0703], ["S", 0.8217, 0.3263, 0.004], ["S", 0.8223, 0.3266, 0.1342], ["Mo", 0.323, 0.9926, 0.0699], ["S", 0.9897, 0.6596, 0.0046], ["S", 0.9885, 0.6597, 0.1348], ["Mo", 0.1562, 0.1593, 0.069], ["S", 0.8214, 0.8251, 0.0045], ["S", 0.8229, 0.8275, 0.1346], ["Mo", 0.3228, 0.4936, 0.0702], ["S", 0.9892, 0.1598, 0.0039], ["S", 0.9889, 0.1606, 0.1327], ["Mo", 0.4891, 0.8261, 0.0704], ["S", 0.1569, 0.4949, 0.0049], ["S", 0.1554, 0.4932, 0.1347], ["Mo", 0.4893, 0.3259, 0.0699], ["S", 0.1563, 0.9924, 0.0042], ["S", 0.1562, 0.9928, 0.1341], ["Mo", 0.6554, 0.6599, 0.0701], ["S", 0.3234, 0.3272, 0.0047], ["S", 0.3208, 0.3251, 0.1349], ["Mo", 0.8215, 0.9924, 0.0689], ["S", 0.4897, 0.6603, 0.0053], ["S", 0.489, 0.6597, 0.1356], ["Mo", 0.656, 0.1595, 0.0694], ["S", 0.3212, 0.8252, 0.0061], ["S", 0.3222, 0.8265, 0.1356], ["Mo", 0.8223, 0.4931, 0.0694], ["S", 0.4894, 0.1595, 0.0046], ["S", 0.49, 0.1596, 0.1348], ["Mo", 0.9889, 0.8257, 0.0694], ["S", 0.6551, 0.4934, 0.0048], ["S", 0.656, 0.4939, 0.1345], ["Mo", 0.989, 0.3275, 0.0689], ["S", 0.6545, 0.9922, 0.0045], ["S", 0.657, 0.9943, 0.1347], ["O", 0.6381, 0.9552, 0.5604], ["Hf", 0.578, 0.0512, 0.7113], ["O", 0.0629, 0.0745, 0.244], ["Hf", 0.2056, 0.7608, 0.3659], ["O", 0.3856, 0.919, 0.4003], ["Hf", 0.6838, 0.8265, 0.7683], ["Hf", 0.1461, 0.5986, 0.7311], ["O", 0.4105, 0.3166, 0.4326], ["O", 0.057, 0.9793, 0.5043], ["O", 0.2394, 0.6956, 0.6511], ["Hf", 0.9557, 0.5293, 0.4501], ["O", 0.2976, 0.2027, 0.2996], ["O", 0.9222, 0.8785, 0.3376], ["O", 0.3941, 0.3345, 0.7949], ["O", 0.0842, 0.2217, 0.3486], ["O", 0.1852, 0.0423, 0.7193], ["O", 0.5719, 0.1988, 0.7673], ["Hf", 0.3409, 0.4454, 0.6462], ["Hf", 0.6109, 0.5783, 0.5538], ["O", 0.5865, 0.2506, 0.5638], ["Hf", 0.9595, 0.2155, 0.4119], ["O", 0.7026, 0.1863, 0.6448], ["O", 0.1542, 0.0234, 0.4003], ["Hf", 0.8748, 0.6613, 0.6749], ["O", 0.327, 0.0249, 0.8363], ["O", 0.2824, 0.864, 0.5689], ["Hf", 0.5806, 0.3337, 0.6394], ["Hf", 0.7361, 0.8816, 0.6187], ["Hf", 0.5924, 0.0706, 0.3847], ["Hf", 0.3868, 0.8656, 0.8215], ["Hf", 0.2142, 0.1579, 0.4632], ["O", 0.5758, 0.0927, 0.4733], ["O", 0.502, 0.0951, 0.3119], ["Hf", 0.0683, 0.063, 0.6589], ["O", 0.1501, 0.3095, 0.4639], ["Hf", 0.1258, 0.0085, 0.3161], ["O", 0.0288, 0.4387, 0.6757], ["O", 0.0031, 0.3171, 0.246], ["O", 0.3434, 0.5289, 0.8863], ["O", 0.7529, 0.6949, 0.7352], ["O", 0.6989, 0.4602, 0.8241], ["O", 0.8413, 0.9623, 0.8131], ["O", 0.4597, 0.5663, 0.4992], ["O", 0.7467, 0.7929, 0.5421], ["Hf", 0.7294, 0.9245, 0.4848], ["Hf", 0.3096, 0.4679, 0.8071], ["Hf", 0.0795, 0.8279, 0.5441], ["Hf", 0.4151, 0.6138, 0.3169], ["O", 0.1219, 0.3025, 0.8215], ["O", 0.0842, 0.5384, 0.5135], ["O", 0.9227, 0.3664, 0.4024], ["O", 0.6425, 0.491, 0.4858], ["Hf", 0.1483, 0.2849, 0.2722], ["O", 0.4801, 0.407, 0.6939], ["O", 0.6877, 0.9245, 0.6958], ["O", 0.778, 0.091, 0.3557], ["Hf", 0.7496, 0.8887, 0.3573], ["O", 0.8971, 0.9922, 0.4293], ["O", 0.728, 0.7354, 0.4201], ["Hf", 0.4058, 0.7628, 0.5915], ["Hf", 0.3697, 0.9293, 0.4869], ["Hf", 0.6012, 0.4989, 0.7649], ["O", 0.268, 0.5371, 0.583], ["O", 0.165, 0.5976, 0.4188], ["O", 0.4593, 0.3974, 0.5902], ["O", 0.4625, 0.92, 0.6485], ["O", 0.5307, 0.6285, 0.7935], ["Hf", 0.9023, 0.2316, 0.6649], ["Hf", 0.7818, 0.3605, 0.7872], ["Hf", 0.2643, 0.542, 0.4759], ["O", 0.5345, 0.4918, 0.3417], ["O", 0.3858, 0.7546, 0.5055], ["O", 0.3548, 0.1136, 0.4984], ["O", 0.9008, 0.0779, 0.6152], ["Hf", 0.3661, 0.1481, 0.7609], ["O", 0.0736, 0.7378, 0.7086], ["O", 0.7415, 0.4507, 0.7109], ["O", 0.7232, 0.5464, 0.615], ["O", 0.4377, 0.1388, 0.6752], ["O", 0.29, 0.6903, 0.3135], ["O", 0.7838, 0.3606, 0.4927], ["O", 0.1827, 0.2611, 0.6349], ["O", 0.5352, 0.6839, 0.6173], ["Hf", 0.5406, 0.5386, 0.424], ["O", 0.3562, 0.9392, 0.7428], ["O", 0.3806, 0.5701, 0.4006], ["O", 0.1691, 0.8344, 0.4669], ["O", 0.32, 0.4641, 0.2624], ["O", 0.9935, 0.1479, 0.7191], ["O", 0.6104, 0.8948, 0.419], ["Hf", 0.5596, 0.2794, 0.4772], ["O", 0.8233, 0.2415, 0.8476], ["O", 0.6017, 0.7795, 0.3035], ["O", 0.2791, 0.4991, 0.7205], ["O", 0.1505, 0.9664, 0.6132], ["O", 0.6027, 0.2636, 0.3922], ["Hf", 0.0749, 0.5304, 0.5971], ["O", 0.9891, 0.6818, 0.3878], ["O", 0.5689, 0.9274, 0.7848], ["Hf", 0.9339, 0.1651, 0.797], ["O", 0.6173, 0.3579, 0.258], ["O", 0.801, 0.1992, 0.7427], ["O", 0.9169, 0.6889, 0.4926], ["O", 0.8895, 0.846, 0.6492], ["O", 0.9832, 0.4923, 0.7796], ["O", 0.191, 0.8803, 0.3043], ["O", 0.2769, 0.6675, 0.7985], ["O", 0.8349, 0.1359, 0.488], ["O", 0.9973, 0.6628, 0.6025], ["Hf", 0.9603, 0.832, 0.4293], ["Hf", 0.4991, 0.2965, 0.3239], ["O", 0.4346, 0.8322, 0.8958], ["Hf", 0.7411, 0.1997, 0.5472], ["O", 0.9243, 0.3269, 0.585], ["Hf", 0.2635, 0.9066, 0.663], ["H", 0.6483, 0.4465, 0.2399], ["H", 0.9717, 0.0255, 0.2268], ["H", 0.9254, 0.3289, 0.2361], ["H", 0.4247, 0.0167, 0.2932], ["H", 0.4164, 0.7399, 0.9072], ["H", 0.8449, 0.2687, 0.8862], ["H", 0.3295, 0.0651, 0.8724], ["H", 0.2723, 0.4781, 0.914]]}, "structure_after_r2scan": {"lattice_angstrom": [[11.0, 0.0, 0.0], [-5.5, 9.526, 0.0], [0.0, 0.0, 23.891]], "sites_fractional": [["Mo", 0.1106, 0.6436, 0.0694], ["S", 0.7773, 0.3098, 0.004], ["S", 0.7781, 0.3101, 0.135], ["Mo", 0.2775, 0.9763, 0.0692], ["S", 0.9434, 0.6421, 0.0038], ["S", 0.9436, 0.6434, 0.1347], ["Mo", 0.1101, 0.1423, 0.0691], ["S", 0.7759, 0.809, 0.0038], ["S", 0.7783, 0.8105, 0.1348], ["Mo", 0.2775, 0.4769, 0.0701], ["S", 0.9435, 0.143, 0.0036], ["S", 0.9429, 0.1424, 0.1339], ["Mo", 0.4438, 0.8103, 0.07], ["S", 0.1116, 0.4771, 0.0041], ["S", 0.1106, 0.4775, 0.1347], ["Mo", 0.4435, 0.3097, 0.0702], ["S", 0.1108, 0.9762, 0.0034], ["S", 0.1104, 0.9746, 0.1336], ["Mo", 0.6105, 0.6433, 0.07], ["S", 0.2776, 0.3102, 0.0046], ["S", 0.2748, 0.3082, 0.1355], ["Mo", 0.7765, 0.9761, 0.0691], ["S", 0.4447, 0.6442, 0.0054], ["S", 0.4441, 0.6437, 0.1357], ["Mo", 0.611, 0.1434, 0.0697], ["S", 0.2771, 0.8096, 0.0044], ["S", 0.2767, 0.8101, 0.1352], ["Mo", 0.7769, 0.4762, 0.0695], ["S", 0.4444, 0.144, 0.0042], ["S", 0.4438, 0.1425, 0.1351], ["Mo", 0.9435, 0.8092, 0.0687], ["S", 0.6096, 0.4762, 0.0045], ["S", 0.6106, 0.4768, 0.1351], ["Mo", 0.9443, 0.3103, 0.0693], ["S", 0.6098, 0.9765, 0.0043], ["S", 0.6111, 0.9769, 0.1351], ["O", 0.6508, 0.9598, 0.5606], ["Hf", 0.591, 0.0543, 0.7114], ["O", 0.0767, 0.0836, 0.2434], ["Hf", 0.2196, 0.7674, 0.3659], ["O", 0.3992, 0.9243, 0.4005], ["Hf", 0.6948, 0.8296, 0.7686], ["Hf", 0.1594, 0.6042, 0.7301], ["O", 0.4234, 0.3221, 0.4332], ["O", 0.0708, 0.9839, 0.5042], ["O", 0.2532, 0.7011, 0.6507], ["Hf", 0.9701, 0.5347, 0.4498], ["O", 0.3129, 0.21, 0.2995], ["O", 0.9373, 0.8854, 0.3376], ["O", 0.4079, 0.3407, 0.7947], ["O", 0.0981, 0.2238, 0.3491], ["O", 0.1989, 0.0481, 0.7187], ["O", 0.586, 0.2063, 0.7656], ["Hf", 0.3561, 0.4502, 0.6455], ["Hf", 0.6266, 0.5839, 0.5531], ["O", 0.6006, 0.2556, 0.5634], ["Hf", 0.9731, 0.22, 0.4127], ["O", 0.7156, 0.1929, 0.6455], ["O", 0.1681, 0.0292, 0.4005], ["Hf", 0.8881, 0.6655, 0.6746], ["O", 0.3435, 0.0322, 0.8361], ["O", 0.2963, 0.8691, 0.5686], ["Hf", 0.5948, 0.3369, 0.6391], ["Hf", 0.7505, 0.886, 0.6188], ["Hf", 0.6054, 0.0757, 0.3843], ["Hf", 0.3978, 0.8695, 0.8217], ["Hf", 0.2277, 0.1626, 0.4635], ["O", 0.5891, 0.0975, 0.4729], ["O", 0.5136, 0.0981, 0.3116], ["Hf", 0.082, 0.0682, 0.6585], ["O", 0.1633, 0.3151, 0.4636], ["Hf", 0.14, 0.0167, 0.3164], ["O", 0.0433, 0.4432, 0.6754], ["O", 0.0121, 0.322, 0.2495], ["O", 0.3471, 0.5341, 0.8856], ["O", 0.7635, 0.6998, 0.734], ["O", 0.7135, 0.466, 0.8238], ["O", 0.8541, 0.9658, 0.8122], ["O", 0.4745, 0.5727, 0.4991], ["O", 0.7613, 0.7984, 0.5419], ["Hf", 0.7405, 0.9284, 0.4845], ["Hf", 0.3219, 0.4718, 0.8057], ["Hf", 0.0927, 0.8321, 0.544], ["Hf", 0.4293, 0.6199, 0.3167], ["O", 0.1339, 0.3075, 0.8202], ["O", 0.0979, 0.5428, 0.5133], ["O", 0.9389, 0.3721, 0.4021], ["O", 0.657, 0.4965, 0.4849], ["Hf", 0.1617, 0.2909, 0.2731], ["O", 0.4937, 0.4097, 0.6939], ["O", 0.701, 0.9282, 0.6962], ["O", 0.7917, 0.0966, 0.3558], ["Hf", 0.7641, 0.894, 0.3571], ["O", 0.9091, 0.9964, 0.4296], ["O", 0.7408, 0.7403, 0.4194], ["Hf", 0.4203, 0.7683, 0.5913], ["Hf", 0.3831, 0.9344, 0.4866], ["Hf", 0.6147, 0.5039, 0.7647], ["O", 0.2824, 0.5422, 0.5834], ["O", 0.1797, 0.6051, 0.4189], ["O", 0.4744, 0.4031, 0.5897], ["O", 0.4761, 0.9246, 0.6488], ["O", 0.5432, 0.6324, 0.7941], ["Hf", 0.9155, 0.2372, 0.6648], ["Hf", 0.7956, 0.3659, 0.787], ["Hf", 0.2785, 0.5474, 0.4753], ["O", 0.5479, 0.4954, 0.3417], ["O", 0.3993, 0.7598, 0.5054], ["O", 0.3684, 0.1181, 0.4981], ["O", 0.9131, 0.0827, 0.6154], ["Hf", 0.3798, 0.1537, 0.76], ["O", 0.0873, 0.744, 0.7085], ["O", 0.7565, 0.4561, 0.7107], ["O", 0.7374, 0.5514, 0.6148], ["O", 0.4501, 0.1432, 0.6746], ["O", 0.3063, 0.6984, 0.314], ["O", 0.7972, 0.365, 0.4923], ["O", 0.198, 0.2658, 0.6339], ["O", 0.5495, 0.6892, 0.6171], ["Hf", 0.5536, 0.5432, 0.4238], ["O", 0.3704, 0.9462, 0.7427], ["O", 0.3938, 0.5751, 0.4001], ["O", 0.1822, 0.8399, 0.4667], ["O", 0.3318, 0.4705, 0.2625], ["O", 0.0074, 0.1538, 0.7186], ["O", 0.6232, 0.8999, 0.4183], ["Hf", 0.5728, 0.2841, 0.477], ["O", 0.8383, 0.2476, 0.8474], ["O", 0.6163, 0.7844, 0.3035], ["O", 0.2934, 0.5033, 0.7198], ["O", 0.1646, 0.9719, 0.6127], ["O", 0.6154, 0.2686, 0.3919], ["Hf", 0.0892, 0.5342, 0.5967], ["O", 0.0028, 0.6877, 0.3878], ["O", 0.5808, 0.9312, 0.7859], ["Hf", 0.9462, 0.1681, 0.7963], ["O", 0.64, 0.3669, 0.2594], ["O", 0.8146, 0.2036, 0.7429], ["O", 0.9305, 0.6932, 0.4927], ["O", 0.9042, 0.8506, 0.6484], ["O", 0.9965, 0.4986, 0.7788], ["O", 0.2079, 0.8906, 0.3052], ["O", 0.2907, 0.6734, 0.7967], ["O", 0.8468, 0.1401, 0.4876], ["O", 0.0116, 0.6665, 0.6028], ["Hf", 0.9741, 0.8372, 0.4294], ["Hf", 0.5144, 0.302, 0.3234], ["O", 0.4316, 0.8224, 0.8961], ["Hf", 0.7551, 0.2047, 0.5469], ["O", 0.9379, 0.3309, 0.5849], ["Hf", 0.2769, 0.9119, 0.6627], ["H", 0.6862, 0.463, 0.2471], ["H", 0.9846, 0.0366, 0.2268], ["H", 0.9231, 0.314, 0.2576], ["H", 0.43, 0.0203, 0.2953], ["H", 0.41, 0.7258, 0.903], ["H", 0.8636, 0.277, 0.8857], ["H", 0.3414, 0.0699, 0.8724], ["H", 0.2718, 0.4783, 0.9111]]}, "definitions": "The barrier for holes is the channel's valence edge less the insulator's, and that for electrons is the insulator's conduction edge less the channel's. By our own rule, the glass's valence edge passes over one filled level for every 20 anions, which in oxides usually puts it 0.2 to 0.7 eV under the highest, and with nitrogen can put it further. Its conduction edge passes over up to as many empty levels that are spread over fewer than ten atoms.", "run_times": ["r²SCAN and HSE06 on the channel in our DFT code, 2 runs (3 to 12 atoms): 8 to 30 s each on 16 vCPUs (AMD EPYC, Intel Xeon).", "melt, quench and vibrations of the glass with PET-MAD, 6 runs (99 atoms): 858 to 1,550 s each on 4 vCPUs (AMD EPYC, Intel Xeon).", "r²SCAN relaxation of the glass in our DFT code, 6 runs (99 atoms): 121 to 575 s each on 16 vCPUs (AMD EPYC, Intel Xeon).", "levels of the glass in our DFT code, once with HSE06 and twice with dielectric-dependent PBE0, 6 runs (99 atoms): 457 to 883 s each on 16 vCPUs (AMD EPYC, Intel Xeon).", "melt and quench of the film with PET-MAD, 16 runs (123 atoms): 1,897 to 2,821 s each on 4 vCPUs (AMD EPYC).", "relaxation of the sheet on the film with PET-MAD and D3, 16 runs (159 atoms): 453 to 829 s each on 4 vCPUs (AMD EPYC).", "r²SCAN+rVV10 relaxation of the stack in our DFT code, 16 runs (159 atoms): 71 to 207 s each on 16 vCPUs (AMD EPYC, Intel Xeon)."]}